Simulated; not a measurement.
{"series": "Ions by the loss of O from CrO2(OH)ₙ, in the gas", "what_changes": "the number of OH ligands, n", "about": "These values are gathered from the members' own records, and the series may have further members that aren't given here. A pair of members is compared in the methods that have both. The methods disagree on it if two put it in opposite orders, each by more than any stated margin, and it's otherwise too close to tell if one is within that margin. Signs are counted likewise. A percentage is null where the mean size is within the margin. Agreement between methods doesn't show that they're right.", "quantities": [{"quantity": "the threshold at 0 K of dissociative attachment, with the electron on what is lost, in eV", "methods_and_checks": ["A threshold is the least energy that an electron has to bring for the parts at rest, with no barrier or resonance calculated, and a negative one means that the step gives out energy. Single points in PySCF, in a triple-zeta basis with diffuse functions (quadruple zeta for CCSD(T)), on ωB97X-D3(BJ) structures, with a shared spin–orbit shift and, unless the value is vertical, zero-point energy. A member may never have been made. Each ion has the lowest form that any start reached. Other isomers weren't searched for, and may lie lower. Thresholds of attachment aren't checked against measurements."], "members": [{"member": "e⁻ + CrO2 → CrO + O⁻", "note": "ωB97M-V is 0.61 eV from CCSD(T) for this value, so the main value is unsure. CCSD(T) is unsure, since its triples move it by 1.04 eV for this value. Its own record has more doubts.", "ωB97M-V": 3.58, "PBE0-D3(BJ)": 3.57, "r²SCAN-D4": 3.95, "B2GP-PLYP-D3(BJ)": 4.67, "CCSD(T)": 4.19}, {"member": "e⁻ + CrO2(OH) → CrO(OH) + O⁻", "note": "ωB97M-V is 0.68 eV from CCSD(T) for this value, so the main value is unsure. CCSD(T) is unsure, since its triples move it by 1.16 eV for this value. Its own record has more doubts.", "ωB97M-V": 2.9, "PBE0-D3(BJ)": 3.02, "r²SCAN-D4": 3.77, "B2GP-PLYP-D3(BJ)": 2.35, "CCSD(T)": 3.58}, {"member": "e⁻ + CrO2(OH)2 → CrO(OH)2 + O⁻", "note": "ωB97M-V is 1.10 eV from CCSD(T) for this value, so the main value is unsure. CCSD(T) is unsure, since its triples move it by 1.64 eV for this value. Its own record has more doubts.", "ωB97M-V": 2.36, "PBE0-D3(BJ)": 2.64, "r²SCAN-D4": 3.65, "B2GP-PLYP-D3(BJ)": 4.64, "CCSD(T)": 3.46}], "agreement": {"margin": 0.05, "all methods": {"on_each_member's_sign": {"agree": 3, "disagree": 0}, "on_each_pair's_order": {"agree": 1, "disagree": 1, "too_close_to_tell": 1}}, "PBE0-D3(BJ) against ωB97M-V": {"on_each_member's_sign": {"agree": 3, "disagree": 0}, "on_each_pair's_order": {"agree": 3, "disagree": 0}, "mean_difference": 0.13, "mean_absolute_difference_as_percent_of_the_mean_size": 4.6, "mean_absolute_difference_in_changes_between_members_as_percent_of_their_mean_size": 23.8}, "r²SCAN-D4 against ωB97M-V": {"on_each_member's_sign": {"agree": 3, "disagree": 0}, "on_each_pair's_order": {"agree": 3, "disagree": 0}, "mean_difference": 0.843, "mean_absolute_difference_as_percent_of_the_mean_size": 28.6, "mean_absolute_difference_in_changes_between_members_as_percent_of_their_mean_size": 75.4}, "B2GP-PLYP-D3(BJ) against ωB97M-V": {"on_each_member's_sign": {"agree": 3, "disagree": 0}, "on_each_pair's_order": {"agree": 1, "disagree": 1, "too_close_to_tell": 1}, "mean_difference": 0.94, "mean_absolute_difference_as_percent_of_the_mean_size": 44.3, "mean_absolute_difference_in_changes_between_members_as_percent_of_their_mean_size": 232.0}, "CCSD(T) against ωB97M-V": {"on_each_member's_sign": {"agree": 3, "disagree": 0}, "on_each_pair's_order": {"agree": 3, "disagree": 0}, "mean_difference": 0.797, "mean_absolute_difference_as_percent_of_the_mean_size": 27.0, "mean_absolute_difference_in_changes_between_members_as_percent_of_their_mean_size": 40.2}}}, {"quantity": "the threshold at 0 K of dissociative ionisation, in eV", "methods_and_checks": ["A threshold is the least energy that an electron has to bring for the parts at rest, with no barrier or resonance calculated, and a negative one means that the step gives out energy. Single points in PySCF, in a triple-zeta basis with diffuse functions (quadruple zeta for CCSD(T)), on ωB97X-D3(BJ) structures, with a shared spin–orbit shift and, unless the value is vertical, zero-point energy. A member may never have been made. Each ion has the lowest form that any start reached. Other isomers weren't searched for, and may lie lower. The check that follows covers only the members that are marked as within it. On 16 measured thresholds of dissociative ionisation (of halomethanes, three hydrides and three carbonyls), ωB97M-V is off by a mean of 0.25 eV (2.1%), which passes the limit of 3% that was set beforehand, as do its trends."], "members": [{"member": "e⁻ + CrO2 → CrO⁺ + O + 2 e⁻", "note": "ωB97M-V is 0.63 eV from CCSD(T) for this value, so the main value is unsure. CCSD(T) is unsure, since its triples move it by 1.30 eV for this value. Its own record has more doubts.", "ωB97M-V": 13.07, "PBE0-D3(BJ)": 13.17, "r²SCAN-D4": 13.86, "B2GP-PLYP-D3(BJ)": 14.27, "CCSD(T)": 13.7}, {"member": "e⁻ + CrO2(OH) → CrO(OH)⁺ + O + 2 e⁻", "note": "ωB97M-V is 0.52 eV from CCSD(T) for this value, so the main value is unsure. CCSD(T) is unsure, since its triples move it by 1.01 eV for this value. Its own record has more doubts.", "ωB97M-V": 13.12, "PBE0-D3(BJ)": 13.15, "r²SCAN-D4": 13.98, "B2GP-PLYP-D3(BJ)": 12.32, "CCSD(T)": 13.64}], "agreement": {"margin": 0.05, "all methods": {"on_each_member's_sign": {"agree": 2, "disagree": 0}, "on_each_pair's_order": {"agree": 0, "disagree": 1}}, "PBE0-D3(BJ) against ωB97M-V": {"on_each_member's_sign": {"agree": 2, "disagree": 0}, "on_each_pair's_order": {"agree": 0, "disagree": 0, "too_close_to_tell": 1}, "mean_difference": 0.065, "mean_absolute_difference_as_percent_of_the_mean_size": 0.5, "mean_absolute_difference_in_changes_between_members_as_percent_of_their_mean_size": null}, "r²SCAN-D4 against ωB97M-V": {"on_each_member's_sign": {"agree": 2, "disagree": 0}, "on_each_pair's_order": {"agree": 0, "disagree": 0, "too_close_to_tell": 1}, "mean_difference": 0.825, "mean_absolute_difference_as_percent_of_the_mean_size": 6.3, "mean_absolute_difference_in_changes_between_members_as_percent_of_their_mean_size": null}, "B2GP-PLYP-D3(BJ) against ωB97M-V": {"on_each_member's_sign": {"agree": 2, "disagree": 0}, "on_each_pair's_order": {"agree": 0, "disagree": 0, "too_close_to_tell": 1}, "mean_difference": 0.2, "mean_absolute_difference_as_percent_of_the_mean_size": 7.6, "mean_absolute_difference_in_changes_between_members_as_percent_of_their_mean_size": null}, "CCSD(T) against ωB97M-V": {"on_each_member's_sign": {"agree": 2, "disagree": 0}, "on_each_pair's_order": {"agree": 0, "disagree": 0, "too_close_to_tell": 1}, "mean_difference": 0.575, "mean_absolute_difference_as_percent_of_the_mean_size": 4.4, "mean_absolute_difference_in_changes_between_members_as_percent_of_their_mean_size": null}}}, {"quantity": "the threshold at 0 K of dissociative attachment, with the electron on what remains, in eV", "methods_and_checks": ["A threshold is the least energy that an electron has to bring for the parts at rest, with no barrier or resonance calculated, and a negative one means that the step gives out energy. Single points in PySCF, in a triple-zeta basis with diffuse functions (quadruple zeta for CCSD(T)), on ωB97X-D3(BJ) structures, with a shared spin–orbit shift and, unless the value is vertical, zero-point energy. A member may never have been made. Each ion has the lowest form that any start reached. Other isomers weren't searched for, and may lie lower. Thresholds of attachment aren't checked against measurements."], "members": [{"member": "e⁻ + CrO2 → CrO⁻ + O", "note": "The methods disagree on the spin of CrO⁻: the quartet is lower in ωB97M-V, by up to 0.02 eV. The relaxed CrO⁻ is taken as the sextet in every method. ωB97M-V is 0.55 eV from CCSD(T) for this value, so the main value is unsure. Its own record has more doubts.", "ωB97M-V": 3.88, "PBE0-D3(BJ)": 3.78, "r²SCAN-D4": 4.19, "B2GP-PLYP-D3(BJ)": 4.57, "CCSD(T)": 4.43}, {"member": "e⁻ + CrO2(OH) → CrO(OH)⁻ + O", "note": "ωB97M-V is 0.75 eV from CCSD(T) for this value, so the main value is unsure. CCSD(T) is unsure, since its triples move it by 1.55 eV for this value. Its own record has more doubts.", "ωB97M-V": 3.18, "PBE0-D3(BJ)": 3.21, "r²SCAN-D4": 4.18, "B2GP-PLYP-D3(BJ)": 2.61, "CCSD(T)": 3.93}], "agreement": {"margin": 0.05, "all methods": {"on_each_member's_sign": {"agree": 2, "disagree": 0}, "on_each_pair's_order": {"agree": 0, "disagree": 0, "too_close_to_tell": 1}}, "PBE0-D3(BJ) against ωB97M-V": {"on_each_member's_sign": {"agree": 2, "disagree": 0}, "on_each_pair's_order": {"agree": 1, "disagree": 0}, "mean_difference": -0.035, "mean_absolute_difference_as_percent_of_the_mean_size": 1.8, "mean_absolute_difference_in_changes_between_members_as_percent_of_their_mean_size": 18.6}, "r²SCAN-D4 against ωB97M-V": {"on_each_member's_sign": {"agree": 2, "disagree": 0}, "on_each_pair's_order": {"agree": 0, "disagree": 0, "too_close_to_tell": 1}, "mean_difference": 0.655, "mean_absolute_difference_as_percent_of_the_mean_size": 18.6, "mean_absolute_difference_in_changes_between_members_as_percent_of_their_mean_size": 98.6}, "B2GP-PLYP-D3(BJ) against ωB97M-V": {"on_each_member's_sign": {"agree": 2, "disagree": 0}, "on_each_pair's_order": {"agree": 1, "disagree": 0}, "mean_difference": 0.06, "mean_absolute_difference_as_percent_of_the_mean_size": 17.8, "mean_absolute_difference_in_changes_between_members_as_percent_of_their_mean_size": 180.0}, "CCSD(T) against ωB97M-V": {"on_each_member's_sign": {"agree": 2, "disagree": 0}, "on_each_pair's_order": {"agree": 1, "disagree": 0}, "mean_difference": 0.65, "mean_absolute_difference_as_percent_of_the_mean_size": 18.4, "mean_absolute_difference_in_changes_between_members_as_percent_of_their_mean_size": 28.6}}}]}